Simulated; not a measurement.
{"formula": "ScGa7N8", "space_group": "Cm", "property": "vacancy", "of": {"defect": "Sc vacancy", "charge": 0}, "method": {"name": "r²SCAN supercell, relaxed in a fixed cell", "program": "dft", "known_error": "In 25 pure metals the vacancy's energy was 0.3 eV from the measured one on average and up to 1.1 eV off, and five vacancies other than O's in compounds with a gap were 0.2 to 1.1 eV too low; no alloy or metallic compound was checked, and of magnetic compounds only two oxides, whose O vacancies were 0.3 and 0.9 eV too high."}, "notes": ["It is in a supercell of 64 atoms that repeats every 10.0 Å.", "In the compound the chemical potential of Sc is at most its element's, and wherever it is lower, the vacancy costs less by as much.", "Only the neutral defect was calculated, though in a crystal with a gap a charged one may cost less.", "The remaining notes are on the crystal's structure and ground state.", "The gap in r²SCAN is typically 20 to 30% too narrow, by our tests."], "caution": "Some of these results are doubtful; see the notes after them.", "values": {"formation_energy_with_its_atom_put_in_its_element_eV": 9.33, "the_same_with_no_atom_moved_eV": 9.66, "element_as": "hcp Sc (space group P6_3/mmc, ferromagnetic in r²SCAN, unlike the real metal; the moments lower that metal by about 40 meV per Sc atom)", "change_of_net_moment_muB": 3.0}, "structure": {"cell": {"a": 10.434, "b": 6.445, "c": 7.64, "beta": 133}, "sites": [["Sc", "2a", 0, 0, 0], ["Ga", "2a", 0.0884, 0, 0.6671], ["Ga", "2a", 0.504, 0, 0.0043], ["Ga", "2a", 0.5812, 0, 0.6645], ["Ga", "4b", 0.2518, 0.2526, 0.5012], ["Ga", "4b", 0.338, 0.248, 0.1709], ["N", "2a", 0.1984, 0, 0.9997], ["N", "2a", 0.2771, 0, 0.6679], ["N", "2a", 0.6937, 0, 0.0023], ["N", "2a", 0.7623, 0, 0.6538], ["N", "4b", 0.027, 0.2599, 0.1763], ["N", "4b", 0.4406, 0.2518, 0.5021]], "relaxed_in": "r²SCAN", "starting_structure": "an ordered model of a disordered alloy, made by putting other elements into a structure from the Materials Project or the Crystallography Open Database and relaxing it with the learned potential PET-OMat"}, "ground_state": {"method": "r²SCAN", "program": "dft", "energy_above_hull_meV_per_atom": 71, "magnetic_order": "none"}, "notes_on_the_results": {"notes": ["Relaxing moves the nearest atoms: 4 N by 0.06 Å outwards on average.", "The crystal's gap in r²SCAN is 2.57 eV, and the vacancy leaves 1.0 electrons in it, about 0.4 eV above the valence band, and 3.0 empty states in it, about 1.4 eV above the valence band.", "Many real oxides, nitrides and halides trap a hole on one or two anions beside a cation's vacancy, and a functional without exact exchange tends to spread it. So such a vacancy's empty levels may lie much deeper in the gap, and nothing here shows that it is a shallow acceptor.", "A learned potential (PET-OMat) gave DFT its first guess. It also pushed the atoms around this vacancy to look for other minima, and the lowest that it reached in that way led DFT to a higher form. Four further starting structures for DFT had a new bond between two of the vacancy's anions. Those gave no clearly lower form. Also relaxed: the same site from a pushed guess, 1.40 eV higher (its largest move is N's 1.06 Å, its shortest new contact is N–N at 1.36 Å and its highest filled level lies about 1.2 eV above the valence band); the same site from a starting structure with bonded anions, 1.62 eV higher (its largest move is N's 1.07 Å, its shortest new contact is N–N at 1.36 Å and its highest filled level lies about 1.3 eV above the valence band); the same site from a starting structure with bonded anions, 2.30 eV higher (its largest move is N's 1.44 Å, its shortest new contact is N–N at 1.46 Å and its highest filled level lies about 1.2 eV above the valence band)."]}, "run_times": {"this_property": ["The learned potential PET-OMat, relaxations of a supercell with a vacancy (63 atoms, 1 defect position): 31 s on 16 vCPUs (AMD EPYC).", "r²SCAN relaxation in a fixed cell, 13 runs (2×2×2 k-mesh): from 17 s (64 atoms, 4 steps) to 52 s (63 atoms, spin-polarised, 5 steps) on 16 vCPUs (AMD EPYC), summing to 8.1 min.", "r²SCAN single point, 16 runs (63 atoms, spin-polarised): from 21 s (2×2×2 k-mesh) to 68 s (3×3×3 k-mesh) on 16 vCPUs (AMD EPYC), summing to 8.0 min.", "r²SCAN single point, 2 runs (16 atoms): 6 s (32 k-points) and 25 s (108 k-points) on 4 vCPUs.", "Together these used 4.5 vCPU-hours.", "Its runs, timed or not, include those on the perfect crystal, but not any shared ones behind its element's energy."]}}